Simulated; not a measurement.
{"formula": "LaPtGe", "space_group": "P-6m2", "property": "electric field gradients and quadrupole couplings", "method": {"name": "r²SCAN", "program": "dft", "known_error": "These runs use's own PAW data, which differ from the ground state's."}, "notes": ["The gradients are for atoms at rest. Vzz is the tensor's principal value of largest size. A coupling is the size of eQVzz/h, for the isotope's tabulated quadrupole moment Q (Stone, IAEA, INDC(NDS)-0833, 2021).", "Spin–orbit coupling is left out, which can move the gradients at and beside Pt. In our tests it moved some heavy elements' by next to nothing, and Bi's in Bi₂Se₃ by over half.", "We haven't compared a gradient at Pt with measurement, so the known error doesn't cover it."], "caution": "Some of these results are doubtful; see the notes after them.", "structure": {"cell": {"a": 4.354, "c": 4.203}, "sites": [["La", "1a", 0, 0, 0], ["Pt", "1d", "1/3", "2/3", 0.5], ["Ge", "1f", "2/3", "1/3", 0.5]], "relaxed_in": "r²SCAN", "starting_structure": "a calculated one from the Alexandria database"}, "values": {"sites": {"La": {"Vzz_1e21_V_per_m2": -8.08, "asymmetry": 0.0, "isotope": "139La", "quadrupole_coupling_size_MHz": 40.3, "highest_NQR_line_MHz": 8.63}, "Pt": {"Vzz_1e21_V_per_m2": 41.7, "asymmetry": 0.0, "Vzz_axis": "along c"}, "Ge": {"Vzz_1e21_V_per_m2": 2.19, "asymmetry": 0.0, "isotope": "73Ge", "quadrupole_coupling_size_MHz": 10.4, "highest_NQR_line_MHz": 1.73}}}, "ground_state": {"method": "r²SCAN", "program": "dft", "energy_above_hull_meV_per_atom": 30, "magnetic_order": "none"}, "notes_on_the_results": {"notes": ["By Löwdin's projections in the DFT code, Pt's d orbitals hold 9.01 electrons, and dxy + dx²−y² − (dxz + dyz)/2 − dz² is −0.10, with z along the axis of Vzz. These counts move charge from anions to cations, so they compare only between sites with like neighbours, and to about 0.03 electron. A positive imbalance makes Vzz more positive, but uneven p orbitals, which aren't counted, often outweigh it.", "The gradient at Pt is what is left of large parts that cancel.", "At La and Ge, a coarser mesh of k-points may change the gradient by up to a quarter, or by 0.04 × 10²¹ V/m² where it is small.", "The remaining notes are on the crystal's structure and ground state.", "The crystal lies 30 meV per atom above another structure of this formula, one from the Materials Project in space group I4_1md."]}, "run_times": {"this_property": ["r²SCAN single point with electric field gradients (3 atoms, 18,252 k-points): 2.8 min on 4 vCPUs (Intel Xeon).", "r²SCAN single point with electric field gradients on a coarser k-mesh as a check (3 atoms, 7,220 k-points): 38 s on 4 vCPUs (Intel Xeon).", "r²SCAN single point (3 atoms, 3,600 k-points): 28 s on 4 vCPUs (Intel Xeon).", "Together these used 16 vCPU-minutes."]}}